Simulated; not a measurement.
{"formula": "Pt4Cu3Si", "space_group": "I4/mmm", "property": "Bader charges", "method": {"name": "r²SCAN, with Bader's analysis of the density", "program": "our DFT code", "known_error": "In our tests on over 100 crystals, our DFT code's and VASP's mean charges of an element differed by 0.01 e in the median, and by about 0.3 e at most, in perchlorates, where our DFT code's match a calculation with all the electrons."}, "notes": ["A Bader charge is not an oxidation state: in a salt it's usually smaller, and in an alloy it also counts how the atoms share the space.", "Our own script averages the atoms' charges, and gives any maximum of the density on a bond between two like atoms of a non-metal or metalloid to those atoms.", "Electrons between the atoms, as in an electride, count as an atom's unless the density has a maximum there.", "The values leave out spin–orbit coupling."], "values": {"mean_charges_e": {"Pt": -0.6, "Cu": 0.39, "Si": 1.22}, "mean_basin_volumes_Å3": {"Pt": 17.1, "Cu": 10.0, "Si": 9.0}}, "structure": {"cell": {"a": 3.986, "c": 13.52}, "sites": [["Pt", "8g", 0, 0.5, 0.1192], ["Cu", "2a", 0, 0, 0], ["Cu", "4e", 0, 0, 0.2486], ["Si", "2b", 0, 0, 0.5]], "relaxed_in": "r²SCAN", "starting_structure": "a calculated one from the Alexandria database"}, "ground_state": {"method": "r²SCAN", "program": "our DFT code", "energy_above_hull_meV_per_atom": 35, "magnetic_order": "none"}, "run_times": {"this_property": ["Our DFT code, r²SCAN single point with Bader charges (8 atoms, 800 k-points): 28 s on 4 vCPUs (AMD EPYC)."]}}